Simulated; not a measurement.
{"material": "amorphous Ge₃₅As₅Se₆₀", "nominal_atomic_percent": {"As": 5.0, "Ge": 35.0, "Se": 60.0}, "how_its_cells_were_made": "A learned potential (a NEP) cooled 6 melts of about 100 atoms (starting temperature 1200 K) at 0.7 K/ps, under 0.3 GPa, and another, PET-MAD, annealed them. VASP, in r²SCAN+rVV10 without spin, then relaxed each glass's atoms and volume at 0 K. The melts were cooled under a load, which was chosen to bring six trial glasses near their measured densities. So fast a quench leaves more disorder than a real glass has, and the composition may really crystallise or unmix.", "cell": "Number 1 of 6. One cell's values scatter about the glass's.", "atoms_in_the_cell": {"As": 4, "Ge": 35, "Se": 60}, "structure": {"method": "A learned potential's quench, last relaxed in r²SCAN+rVV10 by our DFT code.", "cubic_cell_side_angstrom": 14.302, "positions_angstrom": {"As": [[13.29, 11.3, 11.78], [6.71, 10.88, 2.35], [3.64, 10.9, 9.81], [1.75, 13.4, 3.81]], "Ge": [[9.24, 13.81, 8.73], [4.13, 2.67, 14.0], [4.23, 1.67, 7.91], [6.05, 9.61, 4.3], [7.94, 1.84, 3.69], [4.88, 6.36, 5.65], [10.97, 2.54, 7.76], [12.19, 0.6, 10.46], [4.17, 2.65, 2.27], [10.92, 2.87, 1.8], [7.19, 8.28, 13.64], [11.27, 6.72, 13.71], [2.33, 10.95, 12.67], [8.77, 5.21, 11.8], [11.47, 0.39, 14.08], [11.24, 10.77, 13.1], [7.23, 6.27, 8.4], [0.23, 8.06, 5.42], [2.01, 4.68, 3.95], [2.87, 10.61, 5.55], [8.28, 7.07, 3.06], [11.5, 9.17, 6.83], [0.33, 2.25, 8.18], [10.85, 8.74, 10.43], [5.25, 5.72, 12.16], [3.7, 13.42, 0.78], [7.28, 3.56, 6.69], [8.12, 12.2, 4.17], [6.3, 12.97, 9.12], [13.82, 11.62, 5.78], [2.54, 3.61, 10.85], [12.32, 5.42, 4.21], [6.85, 0.34, 0.88], [10.34, 9.28, 4.66], [0.09, 2.74, 1.45]], "Se": [[10.41, 11.34, 3.61], [10.98, 2.62, 10.13], [5.28, 7.62, 7.58], [0.25, 10.61, 13.71], [9.42, 10.11, 11.7], [2.04, 3.5, 13.17], [3.42, 5.06, 2.13], [6.87, 1.39, 5.77], [4.37, 0.38, 13.2], [9.87, 3.29, 3.87], [9.77, 8.59, 8.33], [12.97, 7.27, 7.01], [4.29, 13.42, 8.03], [13.62, 13.39, 4.25], [12.98, 3.16, 6.71], [2.02, 1.62, 6.72], [6.73, 2.82, 1.84], [10.73, 13.06, 10.46], [8.1, 11.96, 7.87], [3.46, 1.58, 10.24], [7.45, 0.67, 9.76], [10.45, 0.41, 6.92], [4.0, 11.18, 0.04], [8.23, 9.17, 1.56], [10.41, 12.61, 0.14], [0.5, 4.05, 9.7], [10.97, 6.47, 11.14], [12.46, 4.67, 1.69], [11.62, 9.02, 0.29], [12.43, 0.99, 1.96], [3.08, 9.12, 11.4], [8.77, 6.27, 14.11], [8.07, 8.49, 5.25], [0.33, 6.52, 3.56], [9.57, 4.31, 7.03], [5.8, 11.38, 10.8], [0.72, 2.7, 3.85], [2.38, 11.1, 3.29], [5.16, 11.04, 6.0], [5.05, 6.96, 14.14], [2.31, 8.45, 6.43], [1.45, 13.94, 1.44], [7.05, 6.85, 10.89], [5.18, 13.78, 2.57], [5.97, 3.49, 12.57], [3.56, 5.73, 10.5], [12.2, 11.36, 7.46], [9.89, 2.24, 14.05], [1.58, 12.07, 6.88], [2.21, 12.52, 10.92], [8.79, 14.17, 2.67], [13.55, 9.82, 4.22], [13.98, 0.14, 9.03], [3.04, 4.86, 6.07], [6.06, 4.05, 8.59], [13.28, 0.64, 12.59], [13.16, 9.24, 10.52], [6.75, 5.05, 4.9], [10.94, 7.42, 3.23], [4.81, 7.7, 3.62]]}}, "density": {"method": "The volume that VASP's r²SCAN+rVV10 gave after the learned potential's quench.", "known_error": "It was about 4% under the measured density in 32 chalcogenide glasses and films.", "g_per_cm3": 4.3}, "thermal_conductivity": {"method": "Calculated by the harmonic theory of Allen and Feldman, in r²SCAN+rVV10 without spin, by our plane-wave PAW DFT code. That relaxed the cell's atoms again at its volume, to 0.003 eV/Å, and found its force constants by perturbation theory, at 300 eV and Γ. They were interpolated to 4×4×4 wavevectors, with the long-ranged forces of the Born charges. A mode's diffusivity sums its couplings to the others by the heat flux, and we gave that sum's delta function a Gaussian's standard deviation of 0.41 meV, which is four spacings of the lower half of the modes. The modes have Bose–Einstein statistics, and the structure is frozen at every temperature. Anharmonicity, the long free paths of sound waves, any electrons' heat and a film's interfaces are left out.", "known_error": "It usually reads low, and it failed its check on changes. For about 35 chalcogenide glasses and films at room temperature, it gave a median of about 0.75 of the measured value, and 0.6 to 1.15 for eight in ten. Most bulk selenides read about 0.7, as did Ge₂Sb₂Te₅, the best-measured film, while one laboratory's films and two Te-rich glasses mostly read high. It followed the changes among bulk Ge–Ga–Se glasses, but among like tellurides it did worse than assuming none. Other temperatures are unchecked, and many such glasses soften or crystallise below 600 K.", "at_300_k_w_per_m_k": 0.169, "along_x_y_and_z_at_300_k_w_per_m_k": [0.205, 0.149, 0.152], "by_temperature_w_per_m_k": {"100 K": 0.148, "150 K": 0.16, "200 K": 0.165, "250 K": 0.167, "300 K": 0.169, "400 K": 0.17, "500 K": 0.171, "600 K": 0.171}}, "dielectric_response": {"method": "Perturbation theory in r²SCAN+rVV10 by our DFT code, on one shifted k-point, with the ions' part from the harmonic modes at Γ. One soft mode can dominate that part in a cell.", "known_error": "These weren't checked against measurements, and defect levels in a quenched cell's gap can inflate them. In 99 chalcogenide cells the electronic constant was a median 6% above that of a method in VASP, and the static one 9%.", "electronic_dielectric_constant": 7.41, "static_dielectric_constant": 11.2, "mean_born_charges_e": {"As": 1.28, "Ge": 2.35, "Se": -1.46}}, "run_times": ["r²SCAN+rVV10 relaxation, perturbation theory with a field and Allen–Feldman sums in our DFT code (99 atoms): 1,141 s on 16 vCPUs (AMD EPYC)."]}